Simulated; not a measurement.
{"formula": "Li2PbCdBr6", "space_group": "R3", "property": "refractive index and optical absorption", "method": {"name": "r²SCAN+rVV10 by independent particles, moved to HSE06's gap, without excitons, local fields, phonons or spin–orbit coupling", "program": "dft", "known_error": "In our tests on 54 crystals with direct gaps over 1.2 eV, it missed the refractive index measured below the gap by 3% on average, while Abbe numbers were about a quarter too high, and absorption near the edge was often only half the measured."}, "notes": ["The onsets share the error of HSE06's gap. In our tests on ten halides of Tl or Pb, HSE06 without spin–orbit coupling missed the measured gap by 0.3 eV on average, either way.", "In our tests on five halides of Tl or Pb, HSE06's gap with the coupling was 0.4 to 1.0 eV narrower than the measured one.", "Coordinates of k are in the reciprocal axes of the conventional cell.", "The remaining notes are on the crystal's structure and ground state.", "Without spin–orbit coupling, the gap in r²SCAN+rVV10 of a halide of Tl or Pb is typically about 10% too narrow.", "With spin–orbit coupling a gap in r²SCAN+rVV10 is usually too narrow, so it needn't be nearer the real one than the gap without."], "caution": "Some of these results are doubtful; see the notes after them.", "structure": {"cell": {"a": 7.019, "c": 19.165}, "sites": [["Li", "3a", 0, 0, 0], ["Li", "3a", 0, 0, 0.4967], ["Pb", "3a", 0, 0, 0.1957], ["Cd", "3a", 0, 0, 0.6908], ["Br", "9b", 0.0011, 0.3492, 0.7555], ["Br", "9b", 0.0097, 0.6204, 0.2602]], "relaxed_in": "r²SCAN+rVV10", "starting_structure": "a calculated one from the Alexandria database"}, "values": {"refractive_index_at_long_wavelengths": 2.04, "electronic_permittivity": 4.17, "refractive_index_at_589_nm": 2.12, "refractive_index_at_589_nm_by_polarisation": {"across c": 2.13, "along c": 2.09}, "birefringence_at_long_wavelengths": 0.031, "birefringence_at_589_nm": 0.035, "abbe_number": 19, "onset_of_direct_absorption_at_1_per_μm_eV": 4.12, "onset_above_band_gap_eV": 0.17, "onset_of_direct_absorption_at_10_per_μm_eV": 4.14, "direct_absorption_at_589_nm_per_μm": 0, "efficiency_of_an_ideal_solar_cell_0.5_μm_thick_by_direct_absorption_percent": 0.0}, "ground_state": {"method": "r²SCAN+rVV10", "program": "dft", "energy_above_hull_meV_per_atom": 37, "magnetic_order": "none"}, "notes_on_the_results": {"notes": ["Every transition is moved up by 0.51 eV, which makes the least direct gap 4.12 eV, as in HSE06. The band gap in HSE06 is 3.95 eV, and without phonons nothing is absorbed between the two.", "The transition across r²SCAN+rVV10's least direct gap, at the zone-boundary point k = (0, 0, 1.5), is allowed: its Kane energy 2|p|²/m is 1.14 eV, as a mean over polarisations (0.00 across c and 3.4 along c).", "Up to 11 eV, the mean ε₂, smoothed by 0.1 eV, has peaks of 1.8 at 4.3 eV, 6.7 at 5.9 eV and 5.1 at 10.1 eV.", "Spin–orbit coupling, which is left out, narrows the least direct gap by 0.45 eV, and may move the onsets by as much."]}, "run_times": {"this_property": ["HSE06 single point with band energies (10 atoms, 25 k-points, bands at 5 k-points): 27 s on 16 vCPUs (Intel Xeon).", "r²SCAN+rVV10 single point with independent-particle optics (10 atoms, 4×4×4 k-mesh, 91 bands, k·p interpolation between the k-points): 37 s on 4 vCPUs (Intel Xeon).", "r²SCAN+rVV10 single point with independent-particle optics (10 atoms, 4×4×4 k-mesh, 1 k-point for the optics, 25 empty bands): 40 s on 4 vCPUs (Intel Xeon).", "Together these used 12 vCPU-minutes."]}}